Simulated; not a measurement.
{"formula": "Pb2V5O12", "space_group": "P2/c", "property": "Bader charges", "method": {"name": "r²SCAN+U (U = 1 eV on V), with Bader's analysis of the density", "program": "our DFT code", "known_error": "In our tests on over 100 crystals, our DFT code's and VASP's mean charges of an element differed by 0.01 e in the median, and by about 0.3 e at most, in perchlorates, where our DFT code's match a calculation with all the electrons."}, "notes": ["Sites are numbered by element in the order of the structure's list, and are given only where an element's atoms differ by 0.05 e or more.", "A Bader charge is not an oxidation state: in a salt it's usually smaller, and in an alloy it also counts how the atoms share the space.", "Our own script averages the atoms' charges, and gives any maximum of the density on a bond between two like atoms of a non-metal or metalloid to those atoms.", "The values leave out spin–orbit coupling.", "The remaining notes are on the crystal's structure and ground state.", "r²SCAN+U can choose the wrong magnetic order, or give one to a crystal that really has none.", "A U can give moments to a compound with one d electron that really has none, as it does the metal SrVO₃, and VO₂, whose ions really pair."], "structure": {"cell": {"a": 8.35, "b": 5.155, "c": 11.879, "beta": 98.62}, "sites": [["Pb", "4g", 0.2801, 0.349, 0.1782], ["V", "2e", 0, 0.8859, 0.25], ["V", "4g", 0.1514, 0.1243, 0.4738], ["V", "4g", 0.4359, 0.1116, 0.8834], ["O", "2e", 0, 0.5723, 0.25], ["O", "2f", 0.5, 0.0515, 0.25], ["O", "4g", 0.0623, 0.0179, 0.1062], ["O", "4g", 0.1691, 0.4352, 0.4866], ["O", "4g", 0.2125, 0.0088, 0.3294], ["O", "4g", 0.3636, 0.0317, 0.0304], ["O", "4g", 0.4538, 0.424, 0.8664]], "relaxed_in": "r²SCAN+U (U = 1 eV on V)", "starting_structure": "a measured one from the Crystallography Open Database"}, "values": {"mean_charges_e": {"Pb": 1.5, "V": 2.1, "O": -1.13}, "charges_of_unlike_sites_e": {"O1": -0.94, "O2": -1.24, "O3": -1.26, "O4": -0.94, "O5": -1.25, "O6": -1.24, "O7": -0.99}, "mean_basin_volumes_Å3": {"Pb": 20.5, "V": 8.0, "O": 14.3}}, "ground_state": {"method": "r²SCAN+U", "program": "our DFT code", "energy_above_hull_meV_per_atom": 1, "magnetic_order": "antiferromagnetic"}, "run_times": {"this_property": ["Our DFT code, r²SCAN+U single point with Bader charges (76 atoms, 48 k-points, spin-polarised): 3.4 min on 16 vCPUs (AMD EPYC)."]}}